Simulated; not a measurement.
{"formula": "NbS2Cl2", "space_group": "C2/m", "property": "the gap and the moments in a hybrid functional", "method": {"name": "a hybrid functional, starting from the crystal as relaxed in r²SCAN+rVV10", "program": "dft", "settings": {"hybrid": "PBE0"}, "run_in": "PBE0", "as_run": ["The DFT code calculated the crystal as relaxed in r²SCAN+rVV10, with no atom moved, in PBE0, which has 25% exact exchange at every range, with the rest of exchange and correlation from PBE."], "in_general": "Bands and any moments are made self-consistent in the hybrid from the ground state's magnetic order, with atoms held and without spin–orbit coupling. The less a crystal screens, the more exact exchange it needs. In our tests against 125 nonmagnetic solids' measured gaps, HSE06 was mostly nearer where PBE0 gave under 5 eV, which averaged 0.5 too wide. PBE0 was nearer above. Beyond 6.5 eV both fell short. The DFT code gives the levels and the moments, and our own scripts find the band edges among them."}, "notes": ["The DFT code calculated the crystal as relaxed in r²SCAN+rVV10, with no atom moved, in PBE0, which has 25% exact exchange at every range, with the rest of exchange and correlation from PBE."], "values": {"band_gap_by_PBE0_in_eV": 3.14}, "structure": {"cell": {"a": 6.258, "b": 11.107, "c": 6.666, "beta": 110.84}, "sites": [["Nb", "4g", 0, 0.129, 0], ["S", "4i", 0.1513, 0, 0.326], ["S", "4i", 0.3448, 0, 0.1413], ["Cl", "8j", 0.2235, 0.2075, 0.769]], "relaxed_in": "r²SCAN+rVV10", "starting_structure": "a measured one from the Crystallography Open Database"}, "notes_on_the_results": {"notes": ["Band gap (PBE0): 3.14 eV, direct, at the zone-boundary point k = (0, 1, 0.5). r²SCAN+rVV10's own gap is 1.64 eV, and direct. Here k is in the reciprocal axes of the conventional cell."]}, "run_times": {"this_calculation": ["PBE0 single point with band energies (10 atoms, 45 k-points, bands at 5 k-points): 18 s on 16 vCPUs (Intel Xeon)."]}}